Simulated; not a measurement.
{"formula": "ZrNi2In5", "space_group": "I4/mmm", "property": "relaxed structure and formation energy", "method": {"name": "r²SCAN", "program": "dft", "known_error": "On alloys and other crystals with few anions or none in our tests, it missed measured formation enthalpies by 0.05 eV per atom and volumes by 1.5% on average. Its competing phases and elements may have used any of our builds. Put on one zero, their energies agreed within 0.13 meV per atom in nine of ten, but about one magnetic run in fifty ended in another state."}, "notes": ["A learned potential took the relaxation's first steps, and DFT finished it. No distortion of lower symmetry was looked for, except any that an order of spins or orbitals brings, so the crystal may be unstable against one.", "The hull is built from a list of measured and predicted phases of these elements, in the same method. Most of those were relaxed by a learned potential and then loosely by DFT, which in a few left the potential's cell as it was.", "In our tests the cohesive energies of 22 transition metals missed by 0.4 eV per atom on average, and a compound carries its elements' errors in proportion.", "The states at the Fermi level are averaged over about 0.1 eV.", "A label such as In1 counts that element's sites, in the structure's order.", "The formation energy is relative to ω-Zr (lower in r²SCAN than its usual form), ferromagnetic fcc Ni and tetragonal In.", "Our list of phases has no other structure of this formula, so none was compared."], "values": {"formation_energy_eV_per_atom": -0.233, "energy_above_hull_meV_per_atom": 73, "cohesive_energy_eV_per_atom": 3.61, "band_gap_eV": 0.0, "states_at_fermi_level_per_eV_per_atom": 0.39, "unenhanced_sommerfeld_coefficient_mJ_per_K2_per_mol_of_atoms": 0.91, "density_g_per_cm3": 8.69, "volume_Å3_per_atom": 18.69, "magnetic_order": "none", "dimensions_of_bonding": 3, "is_polar": false, "nearest_neighbours_Å": {"Ni–In": 2.62, "Zr–In": 3.07}, "neighbours": {"Zr": "12 In (4 at 3.07 and 8 at 3.21 Å) [cuboctahedron]", "Ni": "8 In (4 at 2.62 and 4 at 2.79 Å) and 4 Ni at 3.08 Å [distorted cuboctahedron]", "In1": "4 Zr at 3.07 Å and 8 In at 3.21 Å [cuboctahedron]", "In2": "4 Ni (2 at 2.62 and 2 at 2.79 Å), 7 In (4 at 3.07 and 3 at 3.21 Å) and 2 Zr at 3.21 Å"}, "shortest_distances_of_other_pairs_Å": {"Zr–Ni": 3.82}, "lowest_mixture_of_other_formulas": [{"formula": "Zr2NiIn5", "space_group": "P4_2/mnm", "share_of_atoms": 0.444, "formation_energy_eV_per_atom": -0.398, "structure_is_from": "the Materials Project"}, {"formula": "Ni2In3", "space_group": "P-3m1", "share_of_atoms": 0.417, "formation_energy_eV_per_atom": -0.223, "structure_is_from": "the Materials Project"}, {"formula": "ZrNi2In7", "space_group": "I4/mmm", "share_of_atoms": 0.139, "formation_energy_eV_per_atom": -0.263, "structure_is_from": "our own calculations"}], "energy_above_that_mixture_meV_per_atom": 73}, "structure": {"cell": {"a": 4.341, "c": 15.866}, "sites": [["Zr", "2a", 0, 0, 0], ["Ni", "4e", 0, 0, 0.241], ["In", "2b", 0, 0, 0.5], ["In", "8g", 0, 0.5, 0.1489]], "relaxed_in": "r²SCAN", "before_relaxation": {"source": "a calculated one from the Alexandria database", "space_group": "I4/mmm", "cell": {"a": 4.386, "c": 16.033}, "sites": [["Zr", "2a", 0, 0, 0], ["Ni", "4e", 0, 0, 0.2412], ["In", "2b", 0, 0, 0.5], ["In", "8g", 0, 0.5, 0.1484]]}}, "notes_on_the_results": {"notes": ["The relaxed crystal is itself among the listed phases, one built by analogy with a form of ZrNi₂Al₅.", "No lower state came from starting with parallel or opposed spins."]}, "run_times": {"relaxation_and_ground_state": ["The learned potential PET-OMat, first guess at the structure, which DFT may not use (8 atoms): 11 s on 4 vCPUs (AMD EPYC).", "r²SCAN single point, 11 runs: from 9 s (8 atoms, 243 k-points, light settings) to 64 s (16 atoms, 128 k-points, spin-polarised, light settings) on 4 vCPUs (Intel Xeon), summing to 4.0 min.", "r²SCAN single point, 2 runs (16 atoms, spin-polarised, light settings): 23 s (128 k-points) and 38 s (144 k-points) on 16 vCPUs (Intel Xeon).", "r²SCAN relaxation (8 atoms, 243 k-points, 6 steps): 15 s on 4 vCPUs (Intel Xeon).", "r²SCAN single point with band energies (8 atoms, 400 k-points, bands at 172 k-points): 10 s on 16 vCPUs (Intel Xeon).", "Together these used 37 vCPU-minutes."]}}